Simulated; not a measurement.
{"formula": "AgAu3", "space_group": "P6_3/mmc", "property": "electric field gradients and quadrupole couplings", "method": {"name": "r²SCAN", "program": "dft", "known_error": "These runs use's own PAW data, which differ from the ground state's."}, "notes": ["The gradients are for atoms at rest. Vzz is the tensor's principal value of largest size. A coupling is the size of eQVzz/h, for the isotope's tabulated quadrupole moment Q (Stone, IAEA, INDC(NDS)-0833, 2021).", "Spin–orbit coupling is left out, which can move the gradients at and beside Au. In our tests it moved some heavy elements' by next to nothing, and Bi's in Bi₂Se₃ by over half."], "caution": "Some of these results are doubtful; see the notes after them.", "values": {"sites": {"Ag": {"Vzz_1e21_V_per_m2": -0.25, "asymmetry": 0.0}, "Au": {"Vzz_1e21_V_per_m2": -3.96, "asymmetry": 0.29, "Vzz_axis": "at right angles to c", "isotope": "197Au", "quadrupole_coupling_size_MHz": 52.4, "highest_NQR_line_MHz": 26.6}}}, "structure": {"cell": {"a": 5.779, "c": 4.84}, "sites": [["Ag", "2c", "1/3", "2/3", 0.25], ["Au", "6h", 0.8329, 0.6658, 0.25]], "relaxed_in": "r²SCAN", "starting_structure": "a calculated one from the Materials Project"}, "ground_state": {"method": "r²SCAN", "program": "dft", "energy_above_hull_meV_per_atom": 10, "magnetic_order": "none"}, "notes_on_the_results": {"notes": ["By Löwdin's projections in the DFT code, Au's d orbitals hold 9.79 electrons, and dxy + dx²−y² − (dxz + dyz)/2 − dz² is +0.01, with z along the axis of Vzz. These counts move charge from anions to cations, so they compare only between sites with like neighbours, and to about 0.03 electron. A positive imbalance makes Vzz more positive, but uneven p orbitals, which aren't counted, often outweigh it.", "The gradient at Au is less sure than the known error says. Those of linear gold(I) were 11 to 38% too small, and those of square-planar gold(III) up to 1.9 mm/s off, most of all where the measured one is near zero.", "At Ag, a coarser mesh of k-points may change the gradient by up to a quarter, or by 0.04 × 10²¹ V/m² where it is small.", "The remaining notes are on the crystal's structure and ground state.", "The crystal lies 10 meV per atom above another structure of this formula, one from the Materials Project in space group Pm-3m."]}, "run_times": {"this_property": ["r²SCAN single point with electric field gradients (8 atoms, 3,332 k-points): 92 s on 4 vCPUs (Intel Xeon).", "r²SCAN single point with electric field gradients on a coarser k-mesh as a check (8 atoms, 1,573 k-points): 55 s on 4 vCPUs (Intel Xeon).", "r²SCAN single point (8 atoms, 810 k-points): 38 s on 4 vCPUs (Intel Xeon).", "Together these used 12 vCPU-minutes."]}}